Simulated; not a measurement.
{"material": "amorphous SiO₂/largely crystalline HfO₂ with an oxide layer of 50% W and 50% Zr, at 10.9×10¹⁴ cations/cm²", "family": "thinner and thicker dipole layers between amorphous silica and largely crystalline hafnia", "design": {"dopant": "Zr", "codopant": "W", "share": 50, "cations": 12}, "added_cations_1e14_per_cm2": {"W": 5.44, "Zr": 5.44}, "method": "Learned potentials made this structure. NEP89 quenched the two films, and PET-MAD relaxed them, and then, with every mass set to 25 u, melted the middle of the stack at 5000 K, held it at 3200 K for 4.5 ps, cooled it to 1400 K in 9 ps and then to 100 K, and relaxed it. r²SCAN at 500 eV (PAW, Γ point, dipole correction) then relaxed it for up to 12 steps, towards 0.12 eV/Å. Atoms tagged 0 stayed where the potentials put them, and those tagged 2 moved as one body. The undoped stacks' and crystalline oxides' values were calculated beforehand in the DFT code, with the same PAW files. A threshold shift is the vacuum step of a blank, which is the same stack with a layer of HfO₂, less this stack's. The blank's layer has as many cations as this one. What HSE06 adds to the blank is taken from a blank with eight. No cell was tested for whether bonds still join the silica to the hafnia.", "check_against_measurements": "At this dose the method failed its check. With La, Al and Y, mean shifts from the blank were 0.37 V off, where predicting no shift gives 0.29, though the three came out in the measured order. From the stack with no layer, which wasn't the check's zero, they were 0.20 V off. The measured values were interpolated or scaled from other doses, and the other elements and quantities are unchecked at this one. No measured shift was compared for W. No measured shift was compared for Zr.", "limits": "There is no silicon channel, gate metal or fixed charge, and the layer was put at the interface by hand. The potentials have no explicit long-range electrostatics. PET-MAD's energies favour large dipoles more than r²SCAN's do, so it probably exaggerates differences between layers. The slab's free faces can set its gap. The melt's height is fixed by an assumed volume for each oxide, which the added thickness mostly repeats.", "note": "This is one small glass. Its step scatters from glass to glass by 0.6 to 1.2 V, depending on the layer, so only the mean of many is a prediction. A state's shares are as the DFT code divides it among the atoms, and another division would give other shares.", "zero_of_the_shifts": "The blank only adds HfO₂ to HfO₂, which should shift nothing, yet its vacuum step lies 0.41 ± 0.05 V from that of the stack with no layer, for an unknown cause. So the zero of these shifts is unsure by about that much, and those from the blank were mostly more negative than the measured ones. This layer's mean shift is negative from the blank and positive from the stack with no layer, so the calculation doesn't show which way it moves a threshold.", "threshold_shift_of_all_cells_V": {"mean": -0.16, "standard_error": 0.068, "cells": 128, "mean_from_the_stack_with_no_layer": 0.25}, "r2SCAN": {"vacuum_step_hafnia_less_silica_eV": -1.216, "slab_gap_eV": 2.759, "highest_filled_state_shares": {"Si": 0.0, "O": 0.95, "Hf": 0.05, "Zr": 0.0, "W": 0.0}, "lowest_empty_state_shares": {"Si": 0.0, "O": 0.38, "Hf": 0.04, "Zr": 0.01, "W": 0.57}, "threshold_shift_V": -0.308, "largest_force_left_eV_per_angstrom": 0.084, "dopants": {"W": {"effective_coordination_number": 5.26, "oxygen_bond_angstrom": 1.878, "share_of_its_oxygens_on_Si": 0.09, "share_of_its_oxygens_on_Hf": 0.69}, "Zr": {"effective_coordination_number": 5.02, "oxygen_bond_angstrom": 2.065, "share_of_its_oxygens_on_Si": 0.07, "share_of_its_oxygens_on_Hf": 0.7}}, "Si_O_Si_bridges": 45, "oxygens_on_one_Si": 6, "O_O_bonds": 0}, "structure_from_the_learned_potentials": {"cell_angstrom": [10.5, 10.5, 32.0], "elements": "Si O O O O O O O O O Si Si O Si O O O O O Si O O Si Si Si O O Si O O O O O Si Si Si Si O O O Si O Si O O Si O Si O O O O O O O Si Si O O Si O Si Si O O Si O O O O O Si Hf Hf O Hf Hf O O O Hf O Hf O O O O O O O O O O O Hf Hf O O O O O O O O O O O Hf O O O Hf O Hf Hf O Hf O O Hf O Hf Hf O O Hf O O Hf O O Hf Hf O Hf O O O Hf O Hf O O Hf O O Zr Zr O Zr O O O O O O O O O O W W Zr O W O O Zr O O W O O O W O O O O O O O W Zr O O", "tags": "010010000000111110100001100110100011110101010110101010110010011000011110111212122212222222211122112221121221121212111212122211122111212111121221111111111111111111111111111111111111111111", "positions_angstrom": [[1.001, 0.464, 6.397], [0.914, 9.012, 9.802], [0.733, 9.462, 5.77], [10.414, 1.648, 6.056], [2.788, 9.327, 12.512], [9.079, 9.995, 8.734], [3.467, 5.588, 7.609], [7.79, 6.24, 5.409], [2.524, 7.428, 5.784], [0.857, 7.606, 7.722], [3.625, 1.691, 6.861], [9.263, 5.832, 5.992], [9.977, 2.451, 12.479], [3.765, 8.762, 11.335], [5.013, 1.982, 13.207], [5.916, 3.976, 11.729], [7.03, 6.465, 11.827], [1.061, 4.887, 7.958], [8.255, 10.134, 14.382], [0.24, 6.236, 8.352], [2.949, 3.075, 7.347], [9.174, 3.035, 8.088], [0.988, 7.881, 6.119], [7.253, 4.904, 11.431], [1.908, 3.776, 11.079], [4.939, 6.402, 5.461], [7.831, 2.153, 6.031], [9.952, 2.1, 10.896], [0.378, 6.461, 9.949], [4.55, 7.909, 7.541], [4.988, 1.832, 10.451], [6.599, 3.22, 8.088], [0.977, 0.293, 8.003], [2.572, 4.368, 8.222], [4.702, 1.725, 14.792], [0.094, 10.244, 9.249], [10.022, 4.06, 12.82], [7.368, 8.923, 10.582], [10.41, 6.859, 5.399], [5.142, 8.266, 12.046], [3.802, 6.824, 6.576], [8.447, 2.41, 10.302], [9.294, 2.764, 6.465], [7.617, 4.774, 9.84], [5.089, 1.95, 6.193], [6.362, 7.736, 11.115], [2.746, 4.404, 9.822], [7.906, 3.385, 9.066], [0.774, 2.885, 10.298], [3.947, 0.714, 8.094], [8.217, 2.303, 15.508], [9.305, 6.053, 7.616], [10.354, 0.588, 10.598], [6.349, 5.993, 7.571], [0.953, 4.597, 12.15], [4.787, 2.764, 11.799], [7.565, 9.588, 9.065], [6.233, 4.165, 5.634], [0.601, 7.932, 12.124], [6.339, 5.727, 5.964], [6.504, 0.295, 8.839], [4.936, 0.569, 9.401], [1.191, 7.695, 10.636], [2.498, 0.951, 5.949], [7.126, 8.416, 8.046], [6.422, 2.822, 6.502], [9.533, 4.225, 5.739], [8.618, 4.588, 12.215], [5.603, 7.13, 9.817], [3.193, 3.174, 11.894], [4.251, 9.84, 10.223], [5.906, 7.376, 8.276], [1.956, 2.921, 22.325], [8.928, 3.005, 22.486], [2.568, 5.554, 18.011], [8.839, 7.071, 26.172], [1.199, 4.178, 18.447], [1.835, 8.325, 24.588], [5.884, 8.478, 18.523], [1.838, 0.351, 24.782], [3.588, 9.737, 25.072], [5.337, 8.325, 24.59], [2.398, 10.012, 16.11], [0.091, 5.921, 26.596], [3.587, 3.114, 26.543], [8.838, 5.599, 24.786], [0.088, 8.361, 26.544], [5.336, 3.075, 24.586], [7.084, 3.113, 26.542], [7.087, 8.364, 26.547], [3.589, 0.674, 26.596], [6.745, 10.371, 19.935], [5.318, 5.585, 18.328], [3.312, 6.877, 22.879], [3.588, 4.486, 25.071], [0.088, 9.736, 25.074], [5.425, 8.306, 21.065], [8.709, 2.266, 18.405], [0.088, 3.113, 26.541], [7.087, 0.674, 26.601], [1.838, 3.076, 24.586], [4.21, 9.99, 17.056], [3.612, 4.015, 22.968], [3.588, 5.924, 26.599], [7.105, 3.968, 22.878], [8.837, 8.326, 24.59], [5.34, 0.35, 24.782], [10.455, 0.242, 21.376], [2.966, 3.022, 18.095], [5.337, 5.6, 24.783], [0.292, 2.831, 17.035], [7.087, 9.736, 25.076], [7.121, 6.779, 22.949], [1.839, 7.071, 26.17], [5.22, 7.298, 22.776], [3.681, 2.824, 20.766], [7.295, 1.878, 19.802], [8.837, 0.349, 24.787], [3.748, 9.545, 22.821], [5.338, 1.821, 26.17], [9.697, 0.062, 19.31], [8.838, 1.822, 26.171], [5.337, 7.071, 26.172], [7.086, 5.924, 26.596], [4.185, 10.498, 19.709], [1.903, 8.18, 22.434], [8.843, 9.055, 21.027], [0.088, 0.674, 26.597], [1.839, 1.823, 26.17], [0.144, 9.523, 22.95], [6.932, 9.561, 22.945], [5.314, 3.694, 21.864], [7.086, 4.487, 25.071], [5.896, 1.746, 21.576], [0.089, 4.487, 25.071], [0.009, 5.654, 19.336], [0.798, 2.204, 19.395], [8.602, 1.418, 21.299], [8.706, 7.852, 22.589], [1.84, 5.601, 24.78], [2.791, 1.552, 19.568], [3.584, 8.364, 26.542], [8.837, 3.075, 24.588], [8.089, 8.815, 19.188], [1.587, 0.447, 17.754], [9.746, 8.06, 18.48], [8.202, 5.168, 19.442], [5.461, 10.28, 21.823], [1.59, 6.721, 20.89], [1.095, 7.741, 19.1], [5.955, 0.746, 15.276], [0.17, 6.928, 22.803], [4.828, 3.028, 15.733], [6.754, 3.796, 20.086], [0.123, 1.86, 22.685], [9.592, 0.374, 16.591], [5.799, 1.606, 18.272], [1.257, 9.16, 20.56], [0.87, 6.959, 14.438], [2.822, 7.561, 10.703], [7.748, 0.563, 15.702], [10.299, 1.199, 18.022], [9.352, 3.979, 16.182], [7.276, 6.94, 19.579], [0.197, 5.55, 21.39], [1.965, 1.067, 21.366], [3.308, 0.93, 15.053], [1.977, 6.48, 16.129], [9.954, 4.39, 14.369], [3.559, 5.45, 15.626], [1.518, 8.476, 13.684], [1.834, 8.224, 17.254], [0.153, 4.354, 22.923], [3.551, 7.495, 19.361], [5.421, 10.316, 18.302], [8.229, 4.953, 17.483], [0.445, 5.256, 16.753], [5.146, 5.761, 21.096], [7.28, 10.1, 17.363], [1.473, 4.202, 20.81], [9.036, 6.35, 21.151], [2.917, 8.301, 14.928], [5.175, 6.918, 19.585], [4.185, 4.342, 17.101], [0.846, 9.82, 14.62], [9.365, 4.024, 20.808]]}, "structure_after_r2SCAN": {"cell_angstrom": [10.5, 10.5, 32.0], "elements": "Si O O O O O O O O O Si Si O Si O O O O O Si O O Si Si Si O O Si O O O O O Si Si Si Si O O O Si O Si O O Si O Si O O O O O O O Si Si O O Si O Si Si O O Si O O O O O Si Hf Hf O Hf Hf O O O Hf O Hf O O O O O O O O O O O Hf Hf O O O O O O O O O O O Hf O O O Hf O Hf Hf O Hf O O Hf O Hf Hf O O Hf O O Hf O O Hf Hf O Hf O O O Hf O Hf O O Hf O O Zr Zr O Zr O O O O O O O O O O W W Zr O W O O Zr O O W O O O W O O O O O O O W Zr O O", "tags": "010010000000111110100001100110100011110101010110101010110010011000011110111212122212222222211122112221121221121212111212122211122111212111121221111111111111111111111111111111111111111111", "positions_angstrom": [[1.001, 0.464, 6.397], [0.886, 9.012, 9.846], [0.733, 9.462, 5.77], [10.414, 1.648, 6.056], [2.893, 9.385, 12.503], [9.079, 9.995, 8.734], [3.467, 5.588, 7.609], [7.79, 6.24, 5.409], [2.524, 7.428, 5.784], [0.857, 7.606, 7.722], [3.625, 1.691, 6.861], [9.263, 5.832, 5.992], [10.031, 2.496, 12.469], [3.814, 8.772, 11.314], [5.289, 1.935, 13.149], [6.027, 3.982, 11.715], [7.087, 6.477, 11.822], [1.061, 4.887, 7.958], [8.943, 9.903, 14.4], [0.24, 6.236, 8.352], [2.949, 3.075, 7.347], [9.174, 3.035, 8.088], [0.988, 7.881, 6.119], [7.342, 4.929, 11.404], [2.027, 3.734, 11.084], [4.939, 6.402, 5.461], [7.831, 2.153, 6.031], [9.999, 2.125, 10.889], [0.389, 6.483, 9.959], [4.55, 7.909, 7.541], [5.05, 1.842, 10.423], [6.599, 3.22, 8.088], [0.977, 0.293, 8.003], [2.572, 4.368, 8.222], [5.287, 1.593, 14.745], [0.093, 10.246, 9.253], [10.124, 4.111, 12.772], [7.384, 8.927, 10.577], [10.41, 6.859, 5.399], [5.177, 8.258, 12.035], [3.802, 6.824, 6.576], [8.482, 2.445, 10.314], [9.294, 2.764, 6.465], [7.651, 4.797, 9.805], [5.089, 1.95, 6.193], [6.395, 7.732, 11.11], [2.814, 4.377, 9.812], [7.906, 3.385, 9.066], [0.868, 2.854, 10.314], [3.947, 0.714, 8.094], [8.838, 2.073, 15.573], [9.305, 6.053, 7.616], [10.354, 0.604, 10.593], [6.349, 5.993, 7.571], [1.083, 4.592, 12.128], [4.925, 2.749, 11.792], [7.565, 9.588, 9.065], [6.233, 4.165, 5.634], [0.725, 7.938, 12.226], [6.339, 5.727, 5.964], [6.504, 0.295, 8.839], [4.953, 0.578, 9.386], [1.204, 7.706, 10.686], [2.498, 0.951, 5.949], [7.126, 8.416, 8.046], [6.422, 2.822, 6.502], [9.533, 4.225, 5.739], [8.756, 4.665, 12.124], [5.625, 7.123, 9.82], [3.325, 3.151, 11.908], [4.296, 9.838, 10.2], [5.906, 7.376, 8.276], [2.732, 2.495, 22.435], [9.716, 2.574, 22.592], [3.155, 5.474, 17.921], [9.644, 6.653, 26.27], [1.863, 3.92, 18.194], [2.641, 7.907, 24.685], [6.596, 8.124, 18.549], [2.644, -0.067, 24.88], [4.393, 9.319, 25.169], [6.143, 7.907, 24.687], [3.094, 9.796, 16.129], [0.896, 5.503, 26.693], [4.393, 2.696, 26.64], [9.644, 5.181, 24.884], [0.894, 7.943, 26.642], [6.142, 2.657, 24.684], [7.889, 2.695, 26.639], [7.893, 7.946, 26.645], [4.395, 0.256, 26.694], [7.505, 9.995, 19.94], [6.003, 5.324, 18.331], [4.146, 6.509, 22.955], [4.394, 4.068, 25.169], [0.894, 9.318, 25.172], [6.218, 7.954, 21.128], [9.457, 1.984, 18.6], [0.894, 2.695, 26.638], [7.892, 0.256, 26.698], [2.644, 2.658, 24.684], [4.956, 9.69, 17.006], [4.416, 3.581, 23.055], [4.394, 5.506, 26.696], [7.899, 3.548, 22.964], [9.643, 7.908, 24.687], [6.145, -0.068, 24.88], [11.213, -0.18, 21.446], [3.708, 2.918, 18.029], [6.142, 5.182, 24.88], [0.859, 2.554, 16.904], [7.893, 9.318, 25.174], [7.949, 6.391, 23.013], [2.645, 6.653, 26.267], [6.053, 6.94, 22.854], [4.526, 2.484, 20.77], [8.002, 1.52, 19.887], [9.642, -0.069, 24.884], [4.557, 9.193, 22.899], [6.144, 1.403, 26.267], [10.569, -0.259, 19.36], [9.643, 1.404, 26.269], [6.143, 6.653, 26.27], [7.892, 5.506, 26.694], [4.854, 10.216, 19.648], [2.681, 7.739, 22.518], [9.603, 8.687, 21.098], [0.894, 0.256, 26.694], [2.645, 1.405, 26.267], [0.92, 9.081, 23.031], [7.704, 9.156, 23.027], [6.102, 3.327, 21.932], [7.892, 4.069, 25.169], [6.667, 1.364, 21.656], [0.894, 4.069, 25.168], [0.798, 5.186, 19.381], [1.564, 2.106, 19.25], [9.364, 1.027, 21.363], [9.543, 7.447, 22.667], [2.646, 5.183, 24.877], [3.544, 1.392, 19.512], [4.39, 7.946, 26.639], [9.643, 2.657, 24.685], [8.888, 8.419, 19.273], [2.3, 0.271, 17.727], [10.557, 7.684, 18.598], [9.014, 4.794, 19.569], [6.26, 9.896, 21.906], [2.366, 6.285, 20.955], [1.944, 7.329, 19.149], [6.598, 0.625, 15.072], [0.987, 6.466, 22.927], [5.488, 2.892, 15.69], [7.528, 3.458, 20.186], [0.912, 1.402, 22.791], [10.15, 0.17, 16.688], [6.559, 1.253, 18.319], [2.029, 8.716, 20.666], [1.18, 6.939, 14.552], [2.843, 7.584, 10.707], [8.336, 0.332, 15.679], [10.99, 0.955, 18.056], [9.928, 3.778, 16.12], [8.041, 6.582, 19.641], [1.013, 5.107, 21.503], [2.624, 0.785, 21.207], [3.949, 0.762, 15.121], [2.567, 6.365, 16.027], [10.058, 4.473, 14.31], [4.173, 5.368, 15.528], [1.76, 8.452, 13.749], [2.559, 8.022, 17.272], [0.922, 3.924, 23.051], [4.298, 7.164, 19.481], [6.126, 9.961, 18.318], [8.992, 4.645, 17.605], [1.136, 4.966, 16.541], [5.932, 5.421, 21.153], [7.867, 9.776, 17.222], [2.286, 3.791, 21.014], [9.89, 6.016, 21.183], [3.335, 8.158, 14.765], [5.934, 6.59, 19.654], [4.844, 4.263, 16.991], [1.326, 9.788, 14.819], [10.157, 3.654, 20.958]]}, "run_times": ["melt and quench of 2 cells with the learned potential PET-MAD, 64 runs (186 atoms): 4,592 to 6,851 s each on 4 vCPUs (AMD EPYC).", "r²SCAN relaxation, 128 runs (186 atoms): 148 to 1,033 s each on 16 vCPUs (AMD EPYC, Intel Xeon).", "HSE06 single point, 4 runs (186 atoms): 611 to 1,264 s each on 16 vCPUs (AMD EPYC, Intel Xeon)."]}